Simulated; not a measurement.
{"film": "amorphous Y₂O₃", "guest": "Rh", "charge": "0", "method": "Plane-wave PAW DFT in our DFT code, at Γ, in fixed periodic cells with one added atom of the guest. Many starts were proposed by a learned potential, and r²SCAN found every structure here, with a cutoff of 330 eV, coarse grids and a held total spin. Energies are single points at those structures, with a free spin and the program's search for lower electronic states, in r²SCAN, r²SCAN+rVV10 and PBEsol at 570 eV, and in HSE06 and DD-PBE0 at 510 eV. (The cutoffs are smooth, and the program's warnings quote their upper ends, 10% higher.) Another method may prefer another site, spin or path than r²SCAN's. DD-PBE0 is PBE0 with 1/ε∞ of exact exchange, here 0.26. A full shell with a wide gap was tested for a magnetic state only in r²SCAN. There is no spin–orbit coupling, and no thermal or zero-point term. A cell's highest filled and lowest empty Kohn–Sham levels are given where they lie at the guest, shifted for its images, which can put them outside the gap.", "cells": "The film is modelled by 6 periodic cells, with no surface, which were chosen from 12 for a low energy and a wide gap. First the learned potential PET-MAD-S 1.6 quenched them from the melt at a median rate of about 600 K/ps, with springs to keep hot anions from pairing. r²SCAN, in an earlier build of our DFT code, then aged each by keeping whichever of over 100 local disturbances lowered it, and r²SCAN+rVV10 relaxed it to zero stress. This record uses 1 of them. Cell 1 is left out, as its film partly crystallised during the searches.", "check_against_measurements": "This film and charge haven't been checked. In the method's main check, which it missed, singly charged ions' barriers in SiO₂ and As₂Se₃ were about a quarter too low. Six looser comparisons were from 56% too low to 31% too high, and four disputed or doubtful measurements were missed by factors of 2 to 9.", "known_errors": "Cells' barriers scatter by a median 21% of their mean. A missed chain leaves a barrier too high, and a missed site too low. Searched twice as hard from another seed, 11 barriers under 2.8 eV moved by a mean of 7% (37% at worst). Higher ones are usually too high: 11 moved by a mean of 12% (39% at worst), mostly downwards. The RPA, at r²SCAN's structures, differed from 113 full shells' barriers by a mean of 4%, and VASP's r²SCAN from 14 barriers by 1%. In cells four times as large, 9 barriers at charge +1 moved by a mean of 1.4%, and 3 other saddles weren't found again. Real films have rarer and deeper traps, and other defects, than a few small cells do.", "film_alone": {"atoms_in_a_cell": {"O": 63, "Y": 42}, "density_g_per_cm3": 5.19, "r²SCAN_permittivity_at_Γ_as_a_median_of_three_cells": {"static": 17.87, "optical": 3.85}, "gap_at_Γ_eV": {"r²SCAN": 4.22, "r²SCAN+rVV10": 4.15, "PBEsol": 3.64, "HSE06": 5.21, "DD-PBE0": 6.03}}, "definitions": "A cell's barrier is the highest top on the lowest chain of hops found that takes the guest from its lowest site to a site at least 10 Å away, and counts from the lowest site. The search, in r²SCAN, pulled the guest from the low sites in many directions, ran elastic bands between some of them, converged the saddles that mattered, and relaxed to both sides of each. The other methods were run only at the first site and r²SCAN's one or two highest tops, so they can miss their own highest. It's that atom's own barrier, with no field and no other defect. The charge is the whole cell's, and the barrier has no correction for its images. The film's strain energy is that of its atoms as they stand, with the guest taken away, over the untouched film. Its lasting change compares the last site with the first, each emptied and relaxed. Two of the film's atoms count as bonded up to 0.33 Å over their covalent radii's sum, unless both are Si, Ge, B or P and they share two or more N, O or C neighbours. A bond is listed as broken or made only if their distance also changes by over 0.5 Å, and a metal's contacts with metals, Si or Ge aren't listed.", "this_charge's_mean_energy_over_the_stablest_at_mid-gap_eV": {"r²SCAN": 0.91, "HSE06": 1.28}, "mean_barrier_eV": {"r²SCAN": 2.32, "r²SCAN+rVV10": 2.35, "PBEsol": 1.98, "HSE06": 2.15, "DD-PBE0": 2.18}, "methods_spread_percent_of_r²SCAN's": 16, "rates": {"about": "log₁₀ of the rate a second of such a move, from each method's mean barrier, with an assumed prefactor of 10¹³ a second, no field, and the film and the charge unchanged. An error of 0.2 eV is 1.5 powers of ten at 400 °C.", "100 °C": {"r²SCAN": -18.3, "r²SCAN+rVV10": -18.7, "PBEsol": -13.7, "HSE06": -16.0, "DD-PBE0": -16.4, "r²SCAN's_slowest_and_fastest_cells": [-18.3, -18.3]}, "400 °C": {"r²SCAN": -4.4, "r²SCAN+rVV10": -4.6, "PBEsol": -1.8, "HSE06": -3.1, "DD-PBE0": -3.3, "r²SCAN's_slowest_and_fastest_cells": [-4.4, -4.4]}}, "by_cell": {"cell 2": {"search": "157 pulls and 7 bands met 92 sites and 9 converged saddles, in 5,829 force calls, of which the last 4,147 gained little or nothing.", "barrier_eV": {"r²SCAN": 2.32, "r²SCAN+rVV10": 2.35, "PBEsol": 1.98, "HSE06": 2.15, "DD-PBE0": 2.18}, "r²SCAN": {"lowest_site": {"film's_bonds_changed": {"broken": {"Y–O": 9}, "made": {"Y–O": 7}}, "neighbours_Å": "O 2.03, O 2.07, O 2.42, Y 2.77, Y 2.92", "guest's_Bader_charge_e": -0.09, "cell's_moment_μB": 1.0, "guest's_Hirshfeld_moment_μB": 0.75, "highest_filled_level": {"over_the_film's_valence_edge_eV": 1.7, "share_on_the_guest": 0.7}, "lowest_empty_level": {"over_the_film's_valence_edge_eV": 3.02, "share_on_the_guest": 0.66}, "film's_strain_energy_eV": 0.79, "atoms_within_3.6_Å_of_the_guest_xyz": "O 1.07 1.52 -0.83; O -1.37 -1.16 1.03; O 1.80 -0.81 1.39; Y -2.36 1.04 1.01; Y 0.62 -1.85 -2.18; Y 2.90 0.43 -0.29; Y 0.07 -1.56 2.69; O -1.77 2.69 -0.43; O 2.62 -1.64 -1.09; Y -2.58 -1.90 -0.69; Y 0.65 3.24 0.44; O 0.00 -0.13 -3.35; O 1.82 2.04 2.03; O -0.78 -3.31 -1.09"}, "highest_top": {"distance_from_the_lowest_site_Å": 11.7, "film's_bonds_changed_since_then": {"broken": {"Y–O": 3}}, "neighbours_Å": "O 2.01, O 2.02, Y 2.55, O 2.59, Y 2.63, Y 2.88", "guest's_Bader_charge_e": -0.1, "cell's_moment_μB": 1.0, "guest's_Hirshfeld_moment_μB": 0.72, "highest_filled_level": {"over_the_film's_valence_edge_eV": 1.08, "share_on_the_guest": 0.65}, "lowest_empty_level": {"over_the_film's_valence_edge_eV": 2.62, "share_on_the_guest": 0.62}, "film's_strain_energy_eV": 1.85, "atoms_within_3.6_Å_of_the_guest_xyz": "O -0.28 -0.43 1.94; O 0.18 -1.17 -1.63; Y 2.08 1.47 -0.04; O 0.18 2.43 0.88; Y -1.22 -2.32 -0.23; Y -1.87 2.17 -0.32; Y -0.85 0.33 -2.84; O -0.27 2.33 -1.98; Y 0.57 1.38 3.00; O 2.59 -1.98 1.05; Y 1.11 -1.99 2.59; Y -2.44 -0.46 2.40; O -2.78 0.90 -1.94; O 2.86 0.62 -1.94; O 2.65 1.16 2.01; O -3.36 0.81 0.81"}, "hops": [{"top_eV": 1.72, "neighbours_at_the_top_Å": "O 2.07, O 2.17, O 2.35, Y 2.66, Y 2.71, Y 2.77", "next_site_eV": 1.42, "neighbours_there_Å": "O 1.94, O 1.98, Y 2.63, Y 3.21", "guest_moves_Å": 4.3, "film's_largest_move_Å": 1.4, "lesser_sites_passed": 3}, {"top_eV": 1.91, "neighbours_at_the_top_Å": "O 2.04, O 2.15, O 2.54, Y 2.82, Y 2.85", "next_site_eV": 0.52, "neighbours_there_Å": "O 2.13, O 2.23, O 2.28, Y 2.88", "guest_moves_Å": 2.1, "film's_largest_move_Å": 1.5, "lesser_sites_passed": 1}, {"top_eV": 1.39, "neighbours_at_the_top_Å": "O 2.09, O 2.24, O 2.44, O 2.67, Y 2.78, Y 2.80, Y 2.85", "next_site_eV": 0.12, "neighbours_there_Å": "O 2.13, O 2.13, O 2.45, O 2.54, Y 2.78", "guest_moves_Å": 2.0, "film's_largest_move_Å": 0.5, "lesser_sites_passed": 1}, {"top_eV": 1.27, "neighbours_at_the_top_Å": "O 1.98, O 2.12, O 2.46, Y 2.72, Y 2.81, Y 2.84", "next_site_eV": 0.98, "neighbours_there_Å": "O 2.02, O 2.08, O 2.33, Y 2.79, Y 2.79, Y 2.81", "guest_moves_Å": 2.3, "film's_largest_move_Å": 0.6, "lesser_sites_passed": 2}, {"top_eV": 2.32, "neighbours_at_the_top_Å": "O 2.01, O 2.02, Y 2.55, O 2.59, Y 2.63, Y 2.88", "next_site_eV": 1.77, "neighbours_there_Å": "O 2.15, O 2.18, O 2.26, Y 2.51, O 2.51, Y 2.70", "guest_moves_Å": 2.8, "film's_largest_move_Å": 1.1, "lesser_sites_passed": 1}], "film's_bonds_changed_at_the_end": {"broken": {"Y–O": 7}, "made": {"Y–O": 5}}, "lasting_change_in_the_film_eV": 0.11}}}, "run_times": ["further relaxations at one charge, in r²SCAN at the searches' cutoff, in our DFT code (106 atoms): 156 s on one H100.", "a stretch of the search for hops, in r²SCAN at the searches' cutoff, in our DFT code (106 atoms): 1,274 s on one H100.", "bands that could complete a lower chain, in r²SCAN at the searches' cutoff, in our DFT code (106 atoms): 63 s on one H100.", "single points in r²SCAN, with the search for lower states, in our DFT code, 4 runs (105 to 106 atoms): 120 to 637 s each on 8 vCPUs (AMD EPYC, AMD EPYC 9755).", "single points in r²SCAN, then r²SCAN+rVV10, then PBEsol, with the search for lower states, in our DFT code, 2 runs (106 atoms): 224 to 238 s each on 8 vCPUs (AMD EPYC 9755).", "single points in HSE06, then DD-PBE0, with the search for lower states, in our DFT code, 2 runs (106 atoms): 29 to 32 s each on one H100.", "relaxations of the film with the guest taken out, in r²SCAN at the searches' cutoff, in our DFT code (105 atoms): 273 s on 4 vCPUs (AMD EPYC 9755)."]}